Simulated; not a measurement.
{"property": "energy of a planar fault", "host": "Be", "host_structure": "hcp", "fault": "I1 stacking fault on (0 0 0 1)", "series": ["The I1 stacking fault on (0 0 0 1) in hcp crystals", "Planar faults in hcp Be"], "definition": "The energy is the excess over the perfect crystal, for each unit of the fault's area.", "method": "r²SCAN, with plane waves and PAW, in a periodic cell of 13 atoms with no vacuum, and one fault in its 23 Å. The stacking defines the structure, so none was searched for. The atoms and the cell relaxed along the normal, keeping the threefold symmetry. The plane waves faded out smoothly about a cutoff of 300 eV, with Gaussian smearing of 0.2 eV, and energies are taken to zero width. The k-mesh was 49×49×5 (generalised), shifted off Γ. The DFT code's search for lower electronic states ran on each final structure, and included magnetic ones. PBEsol, RPBE and LDA repeated it as single points on r²SCAN's structures, at 300, 300 and 300 eV. The structures were scaled by 0.997 for PBEsol, 1.008 for RPBE and 0.984 for LDA, which brings the pure host to that functional's own volume. There is no spin–orbit coupling, and no vibration or temperature. Neighbours are listed out to 2.70 Å, or to 1.22 times the nearest one's distance if that is more.", "known_errors": "Against measured intrinsic faults in eight fcc metals, three of them from compilations, the median error was 7% (11 mJ/m²) in r²SCAN, 9% in PBEsol and 21% in RPBE. Other stackings weren't checked, nor any hcp metal but Co. Cells half as long again moved 14 faults' energies by 1.2 mJ/m² (0.5%) on average, and at most by 9 (2.5%). A metal's expansion is an estimate, corrected by its leftover stress and a guessed stiffness, and can differ by 0.05 Å from its relaxed structure's.", "fault_energy_mJ_per_m2": {"r2SCAN": 240, "PBEsol": 229, "RPBE": 230, "LDA": 230}, "agreement": "The methods agree on the sign. They span 11, or 5% of their mean size.", "at_the_fault_r2SCAN": {"energy_for_each_cell_of_the_plane_meV": 66.5, "area_of_that_cell_ang2": 4.43, "expansion_along_the_normal_ang": 0.03, "before_relaxing_mJ_per_m2": 248, "layers_by_cubic_or_hexagonal_stacking": "hhhhhhchhhhhh", "nearest_inequivalent_atoms": [{"element": "Be", "height_ang": -5.37, "stacking": "hexagonal", "neighbours_ang": "6 Be at 2.211, 6 Be at 2.262"}, {"element": "Be", "height_ang": -3.58, "stacking": "hexagonal", "neighbours_ang": "6 Be at 2.209, 6 Be at 2.262"}, {"element": "Be", "height_ang": -1.81, "stacking": "hexagonal", "neighbours_ang": "3 Be at 2.207, 3 Be at 2.228, 6 Be at 2.262"}, {"element": "Be", "height_ang": 0.0, "stacking": "cubic", "neighbours_ang": "6 Be at 2.228, 6 Be at 2.262"}]}, "perfect_crystal_r2SCAN": {"space_group": "P6_3/mmc (194)", "unstrained_cell_to_which_the_indices_refer": {"a_ang": 2.262, "b_ang": 2.262, "c_ang": 3.57, "alpha": 90.0, "beta": 90.0, "gamma": 120.0}, "bulk_modulus_at_fixed_shape_and_sites_GPa": 125, "atoms": [{"element": "Be", "neighbours_ang": "6 Be at 2.211, 6 Be at 2.262"}]}, "structure_r2SCAN": {"space_group": "R-3m (166)", "cell_ang": [[2.262, 0.0, 0.0], [1.131, 1.959, 0.0], [-1.131, 0.653, 23.229]], "atoms_ang": ["Be 0.000 0.000 -0.014", "Be 2.262 1.306 1.771", "Be 1.131 1.959 3.555", "Be 2.262 1.306 5.340", "Be 1.131 1.959 7.124", "Be 2.262 1.306 8.903", "Be 1.131 1.959 10.709", "Be 1.131 0.653 12.514", "Be 1.131 1.959 14.293", "Be 1.131 0.653 16.077", "Be 1.131 1.959 17.862", "Be 1.131 0.653 19.646", "Be 1.131 1.959 21.431"]}, "run_times": ["r²SCAN relaxation of the perfect crystal, in the DFT code (2 atoms): 10 s on 8 vCPUs (AMD EPYC).", "r²SCAN relaxation of a fault, with single points of it and of the perfect crystal, in the DFT code (13 atoms): 114 s on 16 vCPUs (AMD EPYC 9755).", "PBEsol search for the perfect crystal's volume, in the DFT code (2 atoms): 5 s on 8 vCPUs (AMD EPYC).", "PBEsol single points on r²SCAN's structures, in the DFT code (13 atoms): 26 s on 16 vCPUs (Intel Xeon 6975P-C).", "RPBE search for the perfect crystal's volume, in the DFT code (2 atoms): 5 s on 8 vCPUs (AMD EPYC).", "RPBE single points on r²SCAN's structures, in the DFT code (13 atoms): 22 s on 16 vCPUs (Intel Xeon 6975P-C).", "LDA search for the perfect crystal's volume, in the DFT code (2 atoms): 4 s on 8 vCPUs (AMD EPYC).", "LDA single points on r²SCAN's structures, in the DFT code (13 atoms): 25 s on 16 vCPUs (AMD EPYC 9755)."]}